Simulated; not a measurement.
{"formula": "Pd6Pt2Sn", "space_group": "C2/m", "property": "band gap", "method": {"name": "HSE06, without phonons or spin–orbit coupling", "program": "dft", "known_error": "In our tests HSE06 closed several narrow gaps, of up to 0.3 eV, and an optical one of 0.75 eV. A zero can also be false where the real crystal has a lower symmetry."}, "structure": {"cell": {"a": 11.652, "b": 3.992, "c": 6.278, "beta": 107.89}, "sites": [["Pd", "4i", 0.1116, 0, 0.6679], ["Pd", "4i", 0.2226, 0, 0.334], ["Pd", "4i", 0.3347, 0, 0.9996], ["Pt", "4i", 0.4437, 0, 0.6616], ["Sn", "2a", 0, 0, 0]], "relaxed_in": "r²SCAN", "starting_structure": "a calculated one from the Alexandria database"}, "values": {"band_gap_eV": 0.0, "band_gap_with_spin_orbit_eV": null}, "ground_state": {"method": "r²SCAN", "program": "dft", "energy_above_hull_meV_per_atom": 17, "band_gap_eV": 0.0, "band_gap_with_spin_orbit_eV": 0.0, "magnetic_order": "none"}, "notes_on_the_results": {"notes": ["HSE06 with spin–orbit coupling wasn't run, since so plain a metal would have no gap with it either."]}, "run_times": {"this_property": ["HSE06 single point with band energies (9 atoms, 135 k-points, bands at 15 k-points): 46 s on 16 vCPUs (Intel Xeon)."]}}